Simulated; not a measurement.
{"formula": "KAlH4", "space_group": "Pnma", "property": "spin–orbit splittings at the band edges", "method": {"name": "r²SCAN with spin–orbit coupling", "program": "dft", "known_error": "In our tests on 11 semiconductors with no atom heavier than tellurium, r²SCAN's split-off energies were typically 5% under the measured ones (in Carrier and Wei, arXiv:cond-mat/0403409), while its gaps are usually too narrow, and its spin splittings have had only one test against measurement (Sakano et al., arXiv:1205.3005)."}, "notes": ["The bands, and so the gap, were made self-consistent with spin–orbit coupling, with no atom moved.", "The crystal has an inversion, which with time reversal keeps every level twofold, so no band's spins are split.", "Coordinates of k are in the reciprocal axes of the conventional cell.", "The remaining notes are on the crystal's structure and ground state.", "The gap in r²SCAN is typically 20 to 30% too narrow, by our tests."], "structure": {"cell": {"a": 8.788, "b": 5.701, "c": 7.268}, "sites": [["K", "4c", 0.1769, 0.25, 0.1636], ["Al", "4c", 0.0687, 0.25, 0.6811], ["H", "4c", 0.2129, 0.25, 0.5417], ["H", "4c", 0.4076, 0.25, 0.9272], ["H", "8d", 0.0802, 0.0198, 0.8127]], "relaxed_in": "r²SCAN", "starting_structure": "a calculated one from the Materials Project"}, "values": {"r²SCAN_gap_without_the_coupling_eV": 5.55, "r²SCAN_gap_with_the_coupling_eV": 5.55, "valence_top_at": "near k = (0, 0.38, 0.42)", "conduction_bottom_at": "Γ", "valence_spin_splitting_meV": 0, "valence_spin_splitting_coefficient_α_eV_Å": 0, "conduction_spin_splitting_meV": 0, "conduction_spin_splitting_coefficient_α_eV_Å": 0}, "ground_state": {"method": "r²SCAN", "program": "dft", "energy_above_hull_meV_per_atom": 0, "magnetic_order": "none"}, "notes_on_the_results": {"notes": ["Without the coupling, neither edge is a threefold level that lies clear of the other bands, so no split-off energy is given."]}, "run_times": {"this_property": ["r²SCAN+SOC single point with band energies (24 atoms, 24 k-points, with a search for the band edges over many further k-points): 12 s on 16 vCPUs (AMD EPYC)."]}}